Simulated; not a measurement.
{"formula": "K5ReO6", "space_group": "C2/m", "property": "electric field gradients and quadrupole couplings", "method": {"name": "r²SCAN", "program": "dft", "known_error": "In our tests on 74 crystals, 83 quadrupole couplings of various elements lay typically 10% from the measured ones, and within 25% four times in five, though small ones can be far off."}, "notes": ["The gradients are for atoms at rest. Vzz is the tensor's principal value of largest size. A coupling is the size of eQVzz/h, for the isotope's tabulated quadrupole moment Q (Stone, IAEA, INDC(NDS)-0833, 2021). A site's number counts its element's sites in the structure's order. The gradients are calculated with harder PAW data than usual, which can change the gradients at elements other than Re by about a tenth.", "Spin–orbit coupling is left out, which can move the gradients at and beside Re. In our tests it moved some heavy elements' by next to nothing, and Bi's in Bi₂Se₃ by over half.", "The remaining notes are on the crystal's structure and ground state.", "The gap in r²SCAN is typically 20 to 30% too narrow, by our tests."], "structure": {"cell": {"a": 6.337, "b": 10.846, "c": 6.166, "beta": 110.65}, "sites": [["K", "2a", 0, 0, 0], ["K", "4g", 0, 0.3322, 0], ["K", "4h", 0, 0.1662, 0.5], ["Re", "2d", 0, 0.5, 0.5], ["O", "4i", 0.3195, 0, 0.6875], ["O", "8j", 0.1868, 0.3763, 0.6921]], "relaxed_in": "r²SCAN", "starting_structure": "a calculated one, made by putting other elements into a structure from the Materials Project or the Crystallography Open Database and relaxing it with the learned potential PET-OMat"}, "values": {"sites": {"K1": {"Vzz_1e21_V_per_m2": -6.85, "asymmetry": 0.56, "isotope": "39K", "quadrupole_coupling_size_MHz": 9.99, "highest_NQR_line_MHz": 5.25}, "K2": {"Vzz_1e21_V_per_m2": -3.78, "asymmetry": 0.41, "isotope": "39K", "quadrupole_coupling_size_MHz": 5.52, "highest_NQR_line_MHz": 2.83}, "K3": {"Vzz_1e21_V_per_m2": 4.18, "asymmetry": 0.05, "isotope": "39K", "quadrupole_coupling_size_MHz": 6.09, "highest_NQR_line_MHz": 3.05}, "Re": {"Vzz_1e21_V_per_m2": -3.43, "asymmetry": 0.32, "Vzz_axis": "towards a neighbouring O", "isotope": "187Re", "quadrupole_coupling_size_MHz": 161, "highest_NQR_line_MHz": 47.4}, "O1": {"Vzz_1e21_V_per_m2": 2.45, "asymmetry": 0.12, "isotope": "17O", "quadrupole_coupling_size_MHz": 1.52, "highest_NQR_line_MHz": 0.454}, "O2": {"Vzz_1e21_V_per_m2": 3.0, "asymmetry": 0.08, "isotope": "17O", "quadrupole_coupling_size_MHz": 1.86, "highest_NQR_line_MHz": 0.557}}}, "ground_state": {"method": "r²SCAN", "program": "dft", "energy_above_hull_meV_per_atom": 0, "magnetic_order": "none"}, "notes_on_the_results": {"notes": ["By Löwdin's projections, Re's d orbitals hold 4.53 electrons, and dxy + dx²−y² − (dxz + dyz)/2 − dz² is 0.00, with z along the axis of Vzz. These counts move charge from anions to cations, so they compare only between sites with like neighbours, and to about 0.03 electron. A positive imbalance makes Vzz more positive, but uneven p orbitals, which aren't counted, often outweigh it."]}, "run_times": {"this_property": ["r²SCAN single point with electric field gradients (12 atoms, 6×6×6 k-mesh, 800 eV cutoff): 30 s on 4 vCPUs (AMD EPYC).", "r²SCAN single point (12 atoms, 6×6×6 k-mesh): 15 s on 4 vCPUs (AMD EPYC).", "Together these used 3.0 vCPU-minutes."]}}